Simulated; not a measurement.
{"formula": "C4H16N10O6S", "space_group": "P-1", "property": "relaxed structure and formation energy", "method": {"name": "r²SCAN+rVV10", "program": "dft", "known_error": "On molecular and organic crystals with hydrogen in our tests, none with a Hubbard U, it put 14 formation energies 0.1 eV per atom below their measured enthalpies, and made volumes 5% too small, on average. Its competing phases and elements may have used any of our builds. Put on one zero, their energies agreed within 0.13 meV per atom in nine of ten, but about one magnetic run in fifty ended in another state."}, "notes": ["The hull is built from a list of measured and predicted phases of these elements, in the same method. Most of those were relaxed by a learned potential and then loosely by DFT, which in a few left the potential's cell as it was.", "The formation energy leaves out zero-point energy, which matters with so much hydrogen, and in our tests those of compounds rich in N–H bonds lay 0.06 to 0.19 eV per atom below their measured enthalpies.", "The cohesive energy is relative to free atoms, and not to free molecules.", "An organic compound can lie far above the hull and still keep, since its bonds change only over high barriers.", "The groups are judged by their atoms' distances, and leave out bonds to metals.", "A label such as C1 counts that element's sites, in the structure's order.", "The formation energy is relative to graphite, H₂ molecules, O₂ molecules, N₂ molecules and orthorhombic S₈.", "Our list of phases has no other structure of this formula, so none was compared.", "In a crystal of molecules, the gap in r²SCAN+rVV10 was typically 35 to 45% narrower than by G₀W₀ in our tests."], "values": {"formation_energy_eV_per_atom": -0.541, "energy_above_hull_meV_per_atom": 86, "cohesive_energy_eV_per_atom": 4.23, "band_gap_eV": 4.22, "gap_is_direct": false, "least_direct_gap_eV": 4.28, "density_g_per_cm3": 1.73, "volume_Å3_per_atom": 8.62, "magnetic_order": "none", "covalent_groups_of_non_metals_per_formula_unit": {"C2H6N5": 2, "H2O": 2, "SO4": 1}, "dimensions_of_bonding": 0, "is_polar": false, "nearest_neighbours_Å": {"H–O": 0.98, "H–N": 1.01, "C–N": 1.31, "O–S": 1.48}, "neighbours": {"C1, C2, C3 and C4": "3 N at 1.31 to 1.38 Å", "H1, H10 and H14": "1 O at 0.98 Å, facing 1 O at 1.76 to 1.84 Å (O–H···O 162 to 170°)", "H2": "1 N at 1.01 Å, facing 1 O at 2.02 Å (N–H···O 149°)", "H3, H6, H8, H11, H12 and H13": "1 N at 1.02 to 1.03 Å, facing 1 O at 1.76 to 1.93 Å (N–H···O 156 to 175°)", "H4, H5 and H9": "1 N at 1.03 Å, facing 1 O at 1.71 to 1.73 Å (N–H···O 162 to 174°)", "H7": "1 O at 0.98 Å, facing 1 O at 1.74 Å (O–H···O 176°)", "H15 and H16": "1 N at 1.02 to 1.03 Å, facing 1 N at 1.93 to 1.99 Å (N–H···N 170 to 174°)", "O1 and O3": "2 H at 0.98 Å (104 to 108° apart)", "O2, O4, O5 and O6": "1 S at 1.48 to 1.49 Å", "N1 and N2": "1 H at 1.03 Å, 1 C at 1.33 Å and 1 N at 1.40 Å (C–N–N 112°)", "N3, N4, N9 and N10": "2 H at 1.01 to 1.03 Å (117 to 121° apart) and 1 C at 1.32 to 1.33 Å", "N5 and N6": "1 C at 1.31 to 1.32 Å and 1 N at 1.40 Å (C–N–N 104°)", "N7 and N8": "1 H at 1.03 Å and 2 C at 1.35 to 1.38 Å (C–N–C 107°)", "S": "4 O (2 at 1.48 and 2 at 1.49 Å)"}, "lowest_mixture_of_other_formulas": [{"formula": "NH4CH2O2N", "space_group": "Ibam", "share_of_atoms": 0.51, "formation_energy_eV_per_atom": -0.731, "structure_is_from": "the Materials Project"}, {"formula": "(NH4)2SO4", "space_group": "Pna2_1", "share_of_atoms": 0.261, "formation_energy_eV_per_atom": -0.92, "structure_is_from": "the Materials Project"}, {"formula": "N2", "space_group": "P4_2/mnm", "share_of_atoms": 0.139, "formation_energy_eV_per_atom": -0.047, "structure_is_from": "the Materials Project"}, {"formula": "C", "share_of_atoms": 0.062}, {"formula": "(NH4)2S5", "space_group": "P2_1/c", "share_of_atoms": 0.029, "formation_energy_eV_per_atom": -0.3, "structure_is_from": "the Materials Project"}], "energy_above_that_mixture_meV_per_atom": 86}, "measured": ["Measured at 120 K: a = 6.120 Å, b = 6.341 Å, c = 17.708 Å, α = 99.53°, β = 98.22° and γ = 96.97° (Matulková et al., CrystEngComm, 2012; COD 7214997). The relaxed volume is 3.9% smaller. In the measured cell, the relaxed fractional coordinates put every atom but H within 0.09 Å of its measured place, and every H within 0.24 Å. A measured place of H is often rough, above all where it was found with X-rays, which hardly see H and put it too near the atom that it is bonded to.", "Measured: volume 8.96 Å³/atom (120 K, diffraction)."], "structure": {"cell": {"a": 6.034, "b": 6.184, "c": 17.756, "alpha": 100.99, "beta": 97.61, "gamma": 96.89}, "sites": [["C", "2i", 0.0062, 0.2932, 0.0806], ["C", "2i", 0.0091, 0.2141, 0.4332], ["C", "2i", 0.1978, 0.7499, 0.4736], ["C", "2i", 0.2064, 0.2578, 0.985], ["H", "2i", 0.0196, 0.1058, 0.7904], ["H", "2i", 0.0691, 0.8862, 0.6849], ["H", "2i", 0.0897, 0.3942, 0.1984], ["H", "2i", 0.0955, 0.3423, 0.6132], ["H", "2i", 0.0947, 0.8012, 0.0991], ["H", "2i", 0.1971, 0.6963, 0.8364], ["H", "2i", 0.2039, 0.2397, 0.7579], ["H", "2i", 0.2176, 0.2021, 0.3511], ["H", "2i", 0.3442, 0.7928, 0.5931], ["H", "2i", 0.3229, 0.7655, 0.2199], ["H", "2i", 0.363, 0.3131, 0.1045], ["H", "2i", 0.3363, 0.1969, 0.8857], ["H", "2i", 0.3439, 0.6833, 0.377], ["H", "2i", 0.3765, 0.9994, 0.1966], ["H", "2i", 0.5305, 0.747, 0.4649], ["H", "2i", 0.5357, 0.2515, 0.9728], ["O", "2i", 0.179, 0.1154, 0.7843], ["O", "2i", 0.2463, 0.4476, 0.7051], ["O", "2i", 0.2659, 0.8642, 0.1872], ["O", "2i", 0.3478, 0.5527, 0.2727], ["O", "2i", 0.4849, 0.7238, 0.8081], ["O", "2i", 0.4991, 0.2583, 0.3257], ["N", "2i", 0.0133, 0.7747, 0.0426], ["N", "2i", 0.0202, 0.284, 0.5562], ["N", "2i", 0.0346, 0.6819, 0.8465], ["N", "2i", 0.0546, 0.1825, 0.3609], ["N", "2i", 0.144, 0.7499, 0.9832], ["N", "2i", 0.1558, 0.2624, 0.498], ["N", "2i", 0.2096, 0.7987, 0.5518], ["N", "2i", 0.2232, 0.3036, 0.0634], ["N", "2i", 0.3724, 0.7473, 0.4355], ["N", "2i", 0.3764, 0.2517, 0.9448], ["S", "2i", 0.4697, 0.5893, 0.728]], "relaxed_in": "r²SCAN+rVV10", "before_relaxation": {"source": "a measured one from the Crystallography Open Database", "space_group": "P-1", "cell": {"a": 6.12, "b": 6.341, "c": 17.708, "alpha": 99.53, "beta": 98.22, "gamma": 96.97}, "sites": [["C", "2i", 0.0022, 0.2963, 0.0809], ["C", "2i", 0.0084, 0.214, 0.4342], ["C", "2i", 0.1952, 0.7433, 0.4735], ["C", "2i", 0.2023, 0.2544, 0.9868], ["H", "2i", 0.038, 0.114, 0.7864], ["H", "2i", 0.054, 0.863, 0.6781], ["H", "2i", 0.069, 0.39, 0.195], ["H", "2i", 0.078, 0.329, 0.6035], ["H", "2i", 0.08, 0.795, 0.0898], ["H", "2i", 0.173, 0.684, 0.8376], ["H", "2i", 0.193, 0.223, 0.7579], ["H", "2i", 0.194, 0.199, 0.3559], ["H", "2i", 0.319, 0.788, 0.5873], ["H", "2i", 0.319, 0.792, 0.2147], ["H", "2i", 0.331, 0.31, 0.1004], ["H", "2i", 0.341, 0.197, 0.8961], ["H", "2i", 0.342, 0.68, 0.3836], ["H", "2i", 0.377, 0.972, 0.1986], ["H", "2i", 0.494, 0.739, 0.4584], ["H", "2i", 0.499, 0.25, 0.9663], ["O", "2i", 0.178, 0.1228, 0.7859], ["O", "2i", 0.2527, 0.4524, 0.7032], ["O", "2i", 0.2724, 0.8668, 0.1871], ["O", "2i", 0.3487, 0.5478, 0.2728], ["O", "2i", 0.4844, 0.7128, 0.8065], ["O", "2i", 0.4958, 0.2588, 0.3261], ["N", "2i", 0.0137, 0.7749, 0.0416], ["N", "2i", 0.0191, 0.285, 0.5567], ["N", "2i", 0.0378, 0.6707, 0.8464], ["N", "2i", 0.0529, 0.1753, 0.362], ["N", "2i", 0.145, 0.7464, 0.9828], ["N", "2i", 0.1535, 0.2581, 0.4984], ["N", "2i", 0.2071, 0.7921, 0.5515], ["N", "2i", 0.217, 0.3016, 0.0651], ["N", "2i", 0.3659, 0.7341, 0.4356], ["N", "2i", 0.3697, 0.2453, 0.9477], ["S", "2i", 0.4723, 0.5886, 0.7272]]}}, "notes_on_the_results": {"notes": ["DFT reaches this structure both by itself and after a learned potential has taken the relaxation's first steps. No distortion of lower symmetry was looked for, except any that an order of spins or orbitals brings, so the crystal may be unstable against one.", "Through its 3 N, each C shares a corner with 1 C (C–N–C 107°). Through its 4 O, S shares no corner.", "The strongest bonds, judged by their lengths, form separate C₂H₆N₅, SO₄ and H₂O groups, and the shortest contact between those is H–O at 1.71 Å. Between atoms other than H it is O–N at 2.72 Å.", "The relaxed crystal is itself among the listed phases, and the Materials Project or the COD lists a sample in its space group.", "No moments survive from a start with parallel spins.", "The band gap is indirect, from the zone-boundary point k = (0.5, 0, 0) to Γ. The least direct gap lies at the zone-boundary point k = (0.5, 0, 0). Here k is in the reciprocal axes of the conventional cell."]}, "run_times": {"relaxation_and_ground_state": ["The learned potential PET-MAD, first guess at the structure, which DFT may not use (74 atoms): 61 s on 4 vCPUs (AMD EPYC).", "r²SCAN+rVV10 single point, 2 runs (74 atoms, 16 k-points, spin-polarised): 16 to 27 s each on 16 vCPUs.", "r²SCAN+rVV10 relaxation, 4 runs (74 atoms): from 25 s (72 k-points, 2 steps) to 81 s (16 k-points, 12 steps) on 16 vCPUs, summing to 3.5 min.", "r²SCAN+rVV10 single point with band energies, 3 runs (74 atoms, 16 k-points): from 20 s (bands at 30 k-points) to 66 s (bands at 74 k-points) on 16 vCPUs, summing to 1.8 min.", "Together these used 1.7 vCPU-hours."]}}